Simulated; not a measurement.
{"formula": "Ni9Sn2Ge", "space_group": "P4/mmm", "property": "Bader charges", "method": {"name": "r²SCAN, with Bader's analysis of the density", "program": "our DFT code", "known_error": "In our tests on over 100 crystals, our DFT code's and VASP's mean charges of an element differed by 0.01 e in the median, and by about 0.3 e at most, in perchlorates, where our DFT code's match a calculation with all the electrons."}, "notes": ["Sites are numbered by element in the order of the structure's list, and are given only where an element's atoms differ by 0.05 e or more.", "A Bader charge is not an oxidation state: in a salt it's usually smaller, and in an alloy it also counts how the atoms share the space.", "Our own script averages the atoms' charges, and gives any maximum of the density on a bond between two like atoms of a non-metal or metalloid to those atoms.", "Electrons between the atoms, as in an electride, count as an atom's unless the density has a maximum there.", "The values leave out spin–orbit coupling."], "caution": "The crystal's structure or ground state is in some doubt; see the notes after the results.", "values": {"mean_charges_e": {"Ni": -0.15, "Sn": 0.58, "Ge": 0.21}, "charges_of_unlike_sites_e": {"Ni1": -0.05, "Ni2": -0.19, "Ni3": -0.21, "Ni4": -0.13}, "mean_basin_volumes_Å3": {"Ni": 11.4, "Sn": 14.6, "Ge": 12.6}}, "structure": {"cell": {"a": 3.646, "c": 10.867}, "sites": [["Ni", "1a", 0, 0, 0], ["Ni", "2e", 0, 0.5, 0.5], ["Ni", "2g", 0, 0, 0.328], ["Ni", "4i", 0, 0.5, 0.1549], ["Sn", "2h", 0.5, 0.5, 0.3286], ["Ge", "1c", 0.5, 0.5, 0]], "relaxed_in": "r²SCAN", "starting_structure": "a calculated one from the Alexandria database"}, "ground_state": {"method": "r²SCAN", "program": "our DFT code", "energy_above_hull_meV_per_atom": 9, "magnetic_order": "ferromagnetic", "kind_of_order_is_decided_in_this_method": false}, "notes_on_the_results": {"notes": ["The remaining notes are on the crystal's structure and ground state.", "The magnetic order is undecided, since the lowest states are too close to rank with confidence. DFT often gives a metal weak moments that the real one lacks, so this one's may not be real."]}, "run_times": {"this_property": ["Our DFT code, r²SCAN single point with Bader charges (12 atoms, 784 k-points, spin-polarised): 86 s on 16 vCPUs (AMD EPYC)."]}}